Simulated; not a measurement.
{"formula": "C2H8Cl3MnN", "space_group": "P2_1/c", "property": "orbital make-up of the electronic states", "method": {"name": "r²SCAN+rVV10, with Löwdin's projections of the states", "program": "our DFT code", "known_error": "In our tests on 61 crystals, our DFT code and VASP agreed within 0.05 eV on a centre and 1 point on a share nine times in ten, but another choice of orbitals often changes a share by 10 to 60% of itself, and typically moves a centre by 0.1 eV, or by 0.3 for an early metal's d and 0.7 for a metal's p."}, "notes": ["Our DFT code projects the states on free atoms' orbitals, made orthogonal by Löwdin's method, and our own script averages over energy, so counts and shares are approximate.", "A shell's centre is the mean energy of the middle 80% of its filled states, over all its element's atoms, and its marks are the means around their 10% and 90% points. Its count includes its share of the bonds, so a formally empty shell has one too.", "What a shell has below the lowest energy that is counted, as in the 2s bands of N, O and F, is left out, so its count can be short.", "Energies are from the valence-band top, and states are counted down to −12 eV. A shell may have gaps between its marks, so its centre is a mean and needn't be a level. Weight in a distant band can pull a mark far out, and the centre too.", "The shares of the highest filled and the lowest empty state are means over any states that are degenerate with them. Those within 0.3 eV can differ, since a flatter band nearby can outweigh that state.", "The rest of the states lies in shells that aren't named, such as most elements' outer s, or in no orbital, as between the atoms. Most metals' empty p shells aren't projected on, so their neighbours' counts and shares take in part of that weight.", "The remaining notes are on the crystal's structure and ground state.", "Without a U, the gap in r²SCAN+rVV10 of a compound with moments on an open d shell can be several times too narrow.", "r²SCAN+rVV10 can choose the wrong magnetic order, or give one to a crystal that really has none."], "values": {"filled_shells": {"N 2p": {"electrons_per_atom": 3.1, "centre_eV": -7.85, "lower_mark_eV": -9.6, "upper_mark_eV": -4.6}, "H 1s": {"electrons_per_atom": 0.5, "centre_eV": -5.64, "lower_mark_eV": -8.9, "upper_mark_eV": -4.5}, "Mn 3d": {"electrons_per_atom": 5.2, "centre_eV": -2.03, "lower_mark_eV": -3.7, "upper_mark_eV": -0.1}, "C 2p": {"electrons_per_atom": 3.1, "centre_eV": -5.59, "lower_mark_eV": -8.3, "upper_mark_eV": -4.3}, "Cl 3p": {"electrons_per_atom": 5.7, "centre_eV": -2.63, "lower_mark_eV": -4.1, "upper_mark_eV": -1.3}}, "shares_within_0.3_eV_of_the_valence_band_top_percent": {"Mn 3d": 50, "Cl 3p": 48, "the rest": 2}, "shares_within_0.3_eV_of_the_conduction_band_bottom_percent": {"Mn 3d": 91, "Cl 3p": 3, "the rest": 5}, "shares_of_the_highest_filled_state_percent": {"Cl 3p": 50, "Mn 3d": 49, "the rest": 1}, "shares_of_the_lowest_empty_state_percent": {"Mn 3d": 89, "Cl 3p": 5, "H 1s": 1, "the rest": 6}}, "structure": {"cell": {"a": 8.592, "b": 13.032, "c": 6.342, "beta": 99.45}, "sites": [["N", "4e", 0.2304, 0.0552, 0.179], ["H", "4e", 0.1172, 0.0409, 0.4466], ["H", "4e", 0.1286, 0.0733, 0.0764], ["H", "4e", 0.191, 0.1656, 0.4051], ["H", "4e", 0.2454, 0.523, 0.6721], ["H", "4e", 0.3244, 0.0646, 0.5048], ["H", "4e", 0.3499, 0.1894, 0.1142], ["H", "4e", 0.3669, 0.0843, 0.9387], ["H", "4e", 0.4737, 0.0839, 0.2057], ["Mn", "4e", 0.1968, 0.745, 0.0215], ["C", "4e", 0.2146, 0.0837, 0.4009], ["C", "4e", 0.365, 0.1068, 0.1033], ["Cl", "4e", -0.0052, 0.6684, 0.7193], ["Cl", "4e", 0.1919, 0.6025, 0.2802], ["Cl", "4e", 0.3939, 0.6669, 0.8144]], "relaxed_in": "r²SCAN+rVV10", "starting_structure": "a calculated one from the Materials Project"}, "ground_state": {"method": "r²SCAN+rVV10", "program": "our DFT code", "energy_above_hull_meV_per_atom": 57, "magnetic_order": "antiferromagnetic"}, "run_times": {"this_property": ["Our DFT code, r²SCAN+rVV10 single point with density of states (60 atoms, 36 k-points, 315-point k-mesh for the density of states, spin-polarised): 7.5 min on 16 vCPUs (AMD EPYC)."]}}